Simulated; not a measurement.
{"formula": "PbTiO3", "space_group": "P4mm", "property": "core-level binding energy in X-ray photoemission", "of": {"line": "Ti 2p3/2"}, "method": {"name": "HSE06 without the valence electrons' spin–orbit coupling, with a core electron taken out of one atom in a supercell of 40 atoms, and the valence electrons relaxed (ΔSCF)", "program": "dft", "known_error": "In our tests without moments, this calculation in HSE06 missed 25 measured lines of B to Ti by 0.45 eV on average, mostly on the low side."}, "notes": ["The hole leaves the supercell charged. The DFT code adds 0.43 eV for its periodic images, with the electrons' permittivity of 5.7 to 6.0 that it gives in r²SCAN.", "Counted from the valence band's top, an energy tells as much of that top as of the atom's charge, and a spectrum that is counted from the Fermi level would lie higher.", "The energies are the calculation's own, with no measured line to set their scale. In the supercell, the DFT code's search for a lower state of the electrons was off. Satellites, vibrations and surfaces are left out.", "The remaining notes are on the crystal's structure and ground state.", "The gap in r²SCAN is typically 20 to 30% too narrow, by our tests."], "caution": "The crystal's structure or ground state is in some doubt; see the notes after the results.", "values": {"binding_energy_from_the_valence_band_top_eV": 455.91, "counted_from": "the valence band's top"}, "structure": {"cell": {"a": 3.842, "c": 4.486}, "sites": [["Pb", "1a", 0, 0, 0], ["Ti", "1b", 0.5, 0.5, 0.4515], ["O", "1b", 0.5, 0.5, 0.8397], ["O", "2c", 0.5, 0, 0.3486]], "relaxed_in": "r²SCAN", "starting_structure": "a measured one from the Crystallography Open Database"}, "ground_state": {"method": "r²SCAN", "program": "dft", "energy_above_hull_meV_per_atom": 0, "magnetic_order": "none"}, "notes_on_the_results": {"notes": ["The same calculation in plain r²SCAN gives 458.48 eV. Part of that difference is the core's own, and alike in all of the element's crystals.", "The remaining notes are on the crystal's structure and ground state.", "Its cell's c ends 8% longer than in the measured structure from which it began, which is beyond the usual error."]}, "run_times": {"this_property": ["HSE06 single point (5 atoms, 64 k-points): 7 s on 16 vCPUs (AMD EPYC).", "r²SCAN DFPT permittivity and Born charges with their ground state (5 atoms, 256 k-points, 256-point k-mesh for the density and further k-points of its own for the field's response): 9 s on 4 vCPUs (AMD EPYC).", "pydefect, image-charge correction: 2 s on 4 vCPUs (AMD EPYC).", "HSE06 ΔSCF core-level binding energy from a ground state and a spin-polarised core-hole run (40 atoms, 2×2×2 k-mesh): 6.9 min on 16 vCPUs (AMD EPYC).", "r²SCAN single point (5 atoms, 64 k-points): 4 s on 4 vCPUs (AMD EPYC).", "r²SCAN ΔSCF core-level binding energy from a ground state and a spin-polarised core-hole run (40 atoms, 2×2×2 k-mesh): 29 s on 16 vCPUs (AMD EPYC).", "Together these used 2.0 vCPU-hours."]}}